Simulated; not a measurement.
{"formula": "Cu3TaTeS3", "space_group": "R3m", "property": "band gap", "method": {"name": "HSE06, without phonons or spin–orbit coupling, but for the values that name the coupling", "program": "dft", "known_error": "In our tests on nine compounds of Cu with an early transition metal, HSE06 was usually too wide, by 0.3 eV on average, and in two such oxides of Ag it was within 0.25."}, "notes": ["The change that spin–orbit coupling makes to the gap is from HSE06 made self-consistent with it.", "Coordinates of k are in the reciprocal axes of the conventional cell."], "values": {"band_gap_eV": 2.43, "gap_type": "indirect", "valence_top_at": "zone-boundary point k = (0, 1, 0.5)", "conduction_bottom_at": "zone-boundary point k = (0.5, 0, 0.5)", "least_direct_gap_eV": 3.06, "least_direct_gap_at": "zone-boundary point k = (0.5, 0, 0.5)", "band_gap_with_spin_orbit_eV": 2.33, "least_direct_gap_with_spin_orbit_eV": 2.94}, "structure": {"cell": {"a": 8.073, "c": 9.37}, "sites": [["Cu", "9b", 0.1631, 0.8369, 0], ["Ta", "3a", 0, 0, 0.1708], ["Te", "3a", 0, 0, 0.4526], ["S", "9b", 0.1788, 0.8212, 0.7524]], "relaxed_in": "r²SCAN", "starting_structure": "a calculated one, made by putting other elements into a structure from the Materials Project or the Crystallography Open Database and relaxing it with the learned potential PET-OMat"}, "ground_state": {"method": "r²SCAN", "program": "dft", "energy_above_hull_meV_per_atom": 0, "band_gap_eV": 1.76, "band_gap_with_spin_orbit_eV": 1.69, "magnetic_order": "none"}, "run_times": {"this_property": ["HSE06 single point with band energies, 2 runs (8 atoms): 19 s (3×3×3 k-mesh, bands at 2 k-points) and 30 s (54 k-points, bands at 3 k-points) on 16 vCPUs (AMD EPYC).", "HSE06+SOC single point with band energies (8 atoms, 3×3×3 k-mesh, bands at 2 k-points): 99 s on 16 vCPUs (AMD EPYC).", "Together these used 39 vCPU-minutes."]}}